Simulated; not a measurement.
{"formula": "TlBiMnF6", "space_group": "P-31c", "property": "refractive index and optical absorption", "method": {"name": "r²SCAN+U by independent particles, moved to HSE06's gap, without excitons, local fields, phonons or spin–orbit coupling", "program": "dft", "known_error": "We have no test on magnets, and in our tests on 54 other crystals with direct gaps over 1.2 eV, it missed the refractive index measured below the gap by 3% on average."}, "notes": ["In a magnet one shift for all transitions is crude, and those within an ion's own shell, which colour many such crystals, are missing. If p, d or f levels of Tl and Bi form a band edge, spin–orbit coupling mixes them, which can brighten a weak or forbidden transition, though not one that parity forbids, and can shrink the spread between polarisations.", "Spin–orbit coupling, which is left out, narrows the band gap by an estimated 0.76 eV, and may move the onsets by as much.", "The onsets share the error of HSE06's gap. In our tests on 44 magnetic insulators of 3d metals, HSE06 missed the measured gap, mostly an edge of absorption, by 0.7 eV on average, and was usually too wide.", "Coordinates of k are in the reciprocal axes of the conventional cell.", "The remaining notes are on the crystal's structure and ground state.", "In our tests on five chlorides and bromides, the gap in r²SCAN with a U was up to 1.5 eV too narrow. We have tested no fluoride, whose gap may be several eV too narrow.", "With spin–orbit coupling a gap in r²SCAN+U is usually too narrow, so it needn't be nearer the real one than the gap without.", "r²SCAN+U can choose the wrong magnetic order, or give one to a crystal that really has none."], "caution": "The crystal's structure or ground state is in some doubt; see the notes after the results.", "structure": {"cell": {"a": 6.008, "c": 11.139}, "sites": [["Tl", "2b", 0, 0, 0], ["Bi", "2c", "1/3", "2/3", 0.25], ["Mn", "2d", "2/3", "1/3", 0.25], ["F", "12i", 0.0179, 0.3878, 0.6473]], "relaxed_in": "r²SCAN+U (U = 1.7 eV on Mn)", "starting_structure": "a calculated one from the Alexandria database"}, "values": {"refractive_index_at_long_wavelengths": 1.64, "electronic_permittivity": 2.69, "refractive_index_at_589_nm": 1.67, "refractive_index_at_589_nm_by_polarisation": {"across c": 1.68, "along c": 1.64}, "birefringence_at_long_wavelengths": 0.039, "birefringence_at_589_nm": 0.041, "abbe_number": 32, "onset_of_direct_absorption_at_1_per_μm_eV": 4.89, "onset_above_band_gap_eV": 0.17, "onset_of_direct_absorption_at_10_per_μm_eV": 5.02, "direct_absorption_at_589_nm_per_μm": 0, "efficiency_of_an_ideal_solar_cell_0.5_μm_thick_by_direct_absorption_percent": 0.0}, "ground_state": {"method": "r²SCAN+U", "program": "dft", "energy_above_hull_meV_per_atom": 94, "magnetic_order": "ferromagnetic", "kind_of_order_is_decided_in_this_method": false}, "notes_on_the_results": {"notes": ["Every transition is moved up by 0.96 eV, which makes the least direct gap 4.79 eV, as in HSE06. The band gap in HSE06 is 4.72 eV, and without a phonon or the flip of a spin nothing is absorbed between the two.", "The transition across r²SCAN+U's least direct gap, at a point near k = (0.62, −0.29, 0.42), is weak: its Kane energy 2|p|²/m is 0.06 eV, as a mean over polarisations (0.09 across c and 0.00 along c). The first transition at that point whose mean Kane energy is 1 eV or more lies 1.18 eV higher.", "Some polarisation reaches 1 per μm at 4.86 eV, and at 5.03 eV all of them do, a spread of 0.17 eV. By axis, it is first reached at 4.86 eV across c and 5.03 eV along c.", "Up to 12 eV, the mean ε₂, smoothed by 0.1 eV, has peaks of 0.81 at 5.1 eV, 3.3 at 6.9 eV and 3.5 at 9.0 eV.", "The remaining notes are on the crystal's structure and ground state.", "The magnetic order is undecided, since the lowest states are too close to rank with confidence.", "The gap depends on the order: in r²SCAN+U and on the same k-points, another state, with opposed spins and no net moment, has a gap that is 0.15 eV wider."]}, "run_times": {"this_property": ["HSE06 single point with band energies (18 atoms, 18 k-points, bands at 5 k-points, spin-polarised): 1.9 min on 16 vCPUs (Intel Xeon).", "r²SCAN+U single point with independent-particle optics (18 atoms, 144 k-points, 168 bands, k·p interpolation between the k-points, spin-polarised): 82 s on 16 vCPUs (Intel Xeon).", "r²SCAN+U single point with independent-particle optics (18 atoms, 144 k-points, 1 k-point for the optics, 47 empty bands, spin-polarised): 37 s on 16 vCPUs (Intel Xeon).", "Together these used 63 vCPU-minutes."]}}